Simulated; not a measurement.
{"formula": "C11H16Cl4", "space_group": "P2_1", "property": "electric field gradients and quadrupole couplings", "method": {"name": "r²SCAN+rVV10", "program": "dft", "known_error": "In our tests on 74 crystals, 83 quadrupole couplings of various elements lay typically 10% from the measured ones, and within 25% four times in five, though small ones can be far off."}, "notes": ["The gradients are for atoms at rest. Vzz is the tensor's principal value of largest size. A coupling is the size of eQVzz/h, for the isotope's tabulated quadrupole moment Q (Stone, IAEA, INDC(NDS)-0833, 2021). A site's number counts its element's sites in the structure's order.", "Our tests had no ²H. Where water or a CH₃, NH₃ or NH₄ group turns, a measured coupling is an average, and can be far smaller.", "The remaining notes are on the crystal's structure and ground state.", "In a crystal of molecules, the gap in r²SCAN+rVV10 was typically 35 to 45% narrower than by G₀W₀ in our tests."], "structure": {"cell": {"a": 6.524, "b": 9.999, "c": 9.733, "beta": 95.9}, "sites": [["C", "2a", 0.0317, 0.0002, 0.481], ["C", "2a", 0.0863, 0, 0.3347], ["C", "2a", 0.0774, 0.8708, 0.2557], ["C", "2a", 0.1536, 0.1117, 0.2792], ["C", "2a", 0.198, 0.5013, 0.501], ["C", "2a", 0.2001, 0.9922, 0.0533], ["C", "2a", 0.2241, 0.1216, 0.1385], ["C", "2a", 0.2292, 0.8695, 0.1468], ["C", "2a", 0.3067, 0.1173, 0.8458], ["C", "2a", 0.3008, 0.8678, 0.8426], ["C", "2a", 0.3343, 0.9914, 0.9325], ["H", "2a", 0.079, 0.3544, 0.7938], ["H", "2a", 0.0416, 0.989, 0.0021], ["H", "2a", 0.0955, 0.9118, 0.5365], ["H", "2a", 0.0957, 0.0889, 0.5355], ["H", "2a", 0.1443, 0.1251, 0.8056], ["H", "2a", 0.1389, 0.8639, 0.8003], ["H", "2a", 0.1098, 0.7871, 0.3273], ["H", "2a", 0.1646, 0.203, 0.3401], ["H", "2a", 0.1425, 0.2042, 0.0825], ["H", "2a", 0.2093, 0.7773, 0.0867], ["H", "2a", 0.3498, 0.2073, 0.9048], ["H", "2a", 0.3372, 0.7755, 0.8991], ["H", "2a", 0.3989, 0.112, 0.7586], ["H", "2a", 0.3957, 0.8733, 0.7568], ["H", "2a", 0.3867, 0.1518, 0.1504], ["H", "2a", 0.3866, 0.8695, 0.1976], ["Cl", "2a", 0.2306, 0.5024, 0.3193], ["Cl", "2a", 0.3204, 0.6458, 0.5778], ["Cl", "2a", 0.3277, 0.3566, 0.5739], ["Cl", "2a", 0.3887, 0.4885, -0.0048]], "relaxed_in": "r²SCAN+rVV10", "starting_structure": "a measured one from the Crystallography Open Database"}, "values": {"sites": {"C1": {"Vzz_1e21_V_per_m2": 1.8, "asymmetry": 0.32}, "C2": {"Vzz_1e21_V_per_m2": -2.04, "asymmetry": 0.76}, "C3": {"Vzz_1e21_V_per_m2": 0.52, "asymmetry": 0.67}, "C4": {"Vzz_1e21_V_per_m2": 2.65, "asymmetry": 0.5}, "C5": {"Vzz_1e21_V_per_m2": -3.49, "asymmetry": 0.04}, "C6": {"Vzz_1e21_V_per_m2": 0.67, "asymmetry": 0.41}, "C7": {"Vzz_1e21_V_per_m2": 0.47, "asymmetry": 0.68}, "C8": {"Vzz_1e21_V_per_m2": -0.66, "asymmetry": 0.59}, "C9": {"Vzz_1e21_V_per_m2": 0.92, "asymmetry": 0.32}, "C10": {"Vzz_1e21_V_per_m2": 0.92, "asymmetry": 0.34}, "C11": {"Vzz_1e21_V_per_m2": 5.26, "asymmetry": 0.01}, "H1": {"Vzz_1e21_V_per_m2": 2.71, "asymmetry": 0.02, "isotope": "2H", "quadrupole_coupling_size_MHz": 0.187, "highest_NQR_line_MHz": 0.141}, "H2": {"Vzz_1e21_V_per_m2": 2.6, "asymmetry": 0.02, "isotope": "2H", "quadrupole_coupling_size_MHz": 0.18, "highest_NQR_line_MHz": 0.135}, "H3": {"Vzz_1e21_V_per_m2": 2.66, "asymmetry": 0.03, "isotope": "2H", "quadrupole_coupling_size_MHz": 0.184, "highest_NQR_line_MHz": 0.139}, "H4": {"Vzz_1e21_V_per_m2": 2.69, "asymmetry": 0.04, "isotope": "2H", "quadrupole_coupling_size_MHz": 0.186, "highest_NQR_line_MHz": 0.141}, "H5": {"Vzz_1e21_V_per_m2": 2.75, "asymmetry": 0.03, "isotope": "2H", "quadrupole_coupling_size_MHz": 0.19, "highest_NQR_line_MHz": 0.144}, "H6": {"Vzz_1e21_V_per_m2": 2.75, "asymmetry": 0.03, "isotope": "2H", "quadrupole_coupling_size_MHz": 0.19, "highest_NQR_line_MHz": 0.144}, "H7": {"Vzz_1e21_V_per_m2": 2.73, "asymmetry": 0.03, "isotope": "2H", "quadrupole_coupling_size_MHz": 0.189, "highest_NQR_line_MHz": 0.143}, "H8": {"Vzz_1e21_V_per_m2": 2.84, "asymmetry": 0.07, "isotope": "2H", "quadrupole_coupling_size_MHz": 0.196, "highest_NQR_line_MHz": 0.151}, "H9": {"Vzz_1e21_V_per_m2": 2.72, "asymmetry": 0.04, "isotope": "2H", "quadrupole_coupling_size_MHz": 0.188, "highest_NQR_line_MHz": 0.143}, "H10": {"Vzz_1e21_V_per_m2": 2.75, "asymmetry": 0.03, "isotope": "2H", "quadrupole_coupling_size_MHz": 0.19, "highest_NQR_line_MHz": 0.144}, "H11": {"Vzz_1e21_V_per_m2": 2.77, "asymmetry": 0.03, "isotope": "2H", "quadrupole_coupling_size_MHz": 0.192, "highest_NQR_line_MHz": 0.145}, "H12": {"Vzz_1e21_V_per_m2": 2.8, "asymmetry": 0.03, "isotope": "2H", "quadrupole_coupling_size_MHz": 0.193, "highest_NQR_line_MHz": 0.146}, "H13": {"Vzz_1e21_V_per_m2": 2.79, "asymmetry": 0.04, "isotope": "2H", "quadrupole_coupling_size_MHz": 0.193, "highest_NQR_line_MHz": 0.147}, "H14": {"Vzz_1e21_V_per_m2": 2.79, "asymmetry": 0.04, "isotope": "2H", "quadrupole_coupling_size_MHz": 0.193, "highest_NQR_line_MHz": 0.147}, "H15": {"Vzz_1e21_V_per_m2": 2.68, "asymmetry": 0.04, "isotope": "2H", "quadrupole_coupling_size_MHz": 0.185, "highest_NQR_line_MHz": 0.141}, "H16": {"Vzz_1e21_V_per_m2": 2.73, "asymmetry": 0.02, "isotope": "2H", "quadrupole_coupling_size_MHz": 0.189, "highest_NQR_line_MHz": 0.142}, "Cl1": {"Vzz_1e21_V_per_m2": 37.7, "asymmetry": 0.01, "Vzz_axis": "towards a neighbouring C", "isotope": "35Cl", "quadrupole_coupling_size_MHz": 74.4, "highest_NQR_line_MHz": 37.2}, "Cl2": {"Vzz_1e21_V_per_m2": 38.4, "asymmetry": 0.04, "Vzz_axis": "towards a neighbouring C", "isotope": "35Cl", "quadrupole_coupling_size_MHz": 75.8, "highest_NQR_line_MHz": 37.9}, "Cl3": {"Vzz_1e21_V_per_m2": 38.2, "asymmetry": 0.03, "Vzz_axis": "towards a neighbouring C", "isotope": "35Cl", "quadrupole_coupling_size_MHz": 75.4, "highest_NQR_line_MHz": 37.7}, "Cl4": {"Vzz_1e21_V_per_m2": 31.0, "asymmetry": 0.02, "Vzz_axis": "towards a neighbouring C", "isotope": "35Cl", "quadrupole_coupling_size_MHz": 61.2, "highest_NQR_line_MHz": 30.6}}}, "ground_state": {"method": "r²SCAN+rVV10", "program": "dft", "energy_above_hull_meV_per_atom": 109, "magnetic_order": "none"}, "notes_on_the_results": {"notes": ["By Löwdin's projections, Cl1's p orbital along the axis of Vzz holds 1.25 electrons, and the two across it 1.94 each on average; Cl2's p orbital along the axis of Vzz holds 1.24 electrons, and the two across it 1.94 each on average; Cl3's p orbital along the axis of Vzz holds 1.24 electrons, and the two across it 1.94 each on average. These counts move charge from anions to cations, so they compare only between sites with like neighbours, and to about 0.03 electron. In our tests such counts followed large changes of a gradient, but not always those of about 10%.", "The remaining notes are on the crystal's structure and ground state.", "Its volume ends 9% smaller and its cell's c ends 9% shorter than in the measured structure from which it began. The calculation leaves out thermal and zero-point expansion."]}, "run_times": {"this_property": ["r²SCAN+rVV10 single point with electric field gradients (62 atoms, 60 k-points): 25 s on 16 vCPUs (AMD EPYC).", "r²SCAN+rVV10 single point (62 atoms, 60 k-points): 41 s on 16 vCPUs (AMD EPYC).", "Together these used 18 vCPU-minutes."]}}